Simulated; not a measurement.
{"formula": "BaCuIn4", "space_group": "Pmma", "property": "orbital make-up of the electronic states", "method": {"name": "r²SCAN, with Löwdin's projections of the states", "program": "our DFT code", "known_error": "In our tests on 61 crystals, our DFT code and VASP agreed within 0.05 eV on a centre and 1 point on a share nine times in ten, but another choice of orbitals often changes a share by 10 to 60% of itself, and typically moves a centre by 0.1 eV, or by 0.3 for an early metal's d and 0.7 for a metal's p."}, "notes": ["Our DFT code projects the states on free atoms' orbitals, made orthogonal by Löwdin's method, and our own script averages over energy, so counts and shares are approximate.", "A shell's centre is the mean energy of the middle 80% of its filled states, over all its element's atoms, and its marks are the means around their 10% and 90% points. Its count includes its share of the bonds, so a formally empty shell has one too.", "Energies are from the Fermi level, and states are counted down to −12 eV, or −17 for Ba 5p, In 5s and In 5p. A shell may have gaps between its marks, so its centre is a mean and needn't be a level. Weight in a distant band can pull a mark far out, and the centre too.", "Densities of states are of both spins, and are converged to about 5%, except beside narrow peaks and in dips. Those at the Fermi level are averaged over about 0.1 eV, so beside a steep edge they take in its tail.", "The rest of the states lies in shells that aren't named, such as most elements' outer s, or in no orbital, as between the atoms. Most metals' empty p shells aren't projected on, so their neighbours' counts and shares take in part of that weight.", "The empty d shell of Ba is projected on for the shares, and not for the counts.", "The d shell of Ba is wide enough to take in part of the neighbours' states, so its weight at the Fermi level can be too high.", "These states are calculated without spin–orbit coupling, which would split Ba 5p and In 5p."], "values": {"filled_shells": {"Ba 5p": {"electrons_per_atom": 5.9, "centre_eV": -14.33, "lower_mark_eV": -14.6, "upper_mark_eV": -14.2}, "Cu 3d": {"electrons_per_atom": 9.7, "centre_eV": -3.5, "lower_mark_eV": -4.1, "upper_mark_eV": -2.8}, "In 5s": {"electrons_per_atom": 1.3, "centre_eV": -5.24, "lower_mark_eV": -8.7, "upper_mark_eV": -1.5}, "In 5p": {"electrons_per_atom": 2.2, "centre_eV": -3.09, "lower_mark_eV": -7.8, "upper_mark_eV": -0.7}}, "states_at_the_fermi_level_per_eV_per_atom": 0.33, "mean_states_per_eV_per_atom_in_ranges_from_the_fermi_level": {"−1.5 to 0 eV": 0.39, "−0.3 to 0 eV": 0.34, "0 to 0.3 eV": 0.36, "0 to 1.5 eV": 0.48}, "shares_at_the_fermi_level_percent": {"In 5p": 52, "Ba 5d": 19, "In 5s": 18, "Cu 3d": 4, "the rest": 7}, "states_at_the_fermi_level_per_eV_per_atom_of_its_element": {"Ba 5d": 0.38, "Cu 3d": 0.079, "In 5s": 0.086, "In 5p": 0.26}}, "structure": {"cell": {"a": 8.563, "b": 4.405, "c": 8.472}, "sites": [["Ba", "2e", 0.25, 0, 0.4042], ["Cu", "2e", 0.25, 0, 0.825], ["In", "2a", 0, 0, 0], ["In", "2f", 0.25, 0.5, 0.0646], ["In", "4j", 0.0717, 0.5, 0.722]], "relaxed_in": "r²SCAN", "starting_structure": "a calculated one from the Alexandria database"}, "ground_state": {"method": "r²SCAN", "program": "our DFT code", "energy_above_hull_meV_per_atom": 111, "magnetic_order": "none"}, "notes_on_the_results": {"notes": ["Within 1.5 eV of the Fermi level the density of states, per eV and atom and averaged over about 0.1 eV, is highest (0.66) at +1.15 eV. Within 1.5 eV of the Fermi level it is lowest (0.31) at −0.05 eV.", "The remaining notes are on the crystal's structure and ground state.", "Another structure of this formula, one from Alexandria in space group Cmcm, lies 33 meV per atom below the crystal."]}, "run_times": {"this_property": ["Our DFT code, r²SCAN single point with density of states, 2 runs (12 atoms, 160 k-points, 960-point k-mesh for the density of states): 69 to 81 s each on 16 vCPUs (Intel Xeon).", "Of these, the runs added for the analysis of the shells (methods run: r²SCAN) used 18 vCPU-minutes.", "Of these, the runs added for the analysis of the Fermi level (methods run: r²SCAN) used 22 vCPU-minutes.", "A calculation may also rest on runs that weren't added for it."]}}